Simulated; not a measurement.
{"molecule": "Ir(dmae)2", "what": "The cross section and rate for the ionisation of bis(2-dimethylaminoethoxo)iridium by electrons, with its polarisability, in the gas", "formula": "C8H20IrN2O2", "ligands": {"dmae": "2-dimethylaminoethoxo"}, "about": "Each species is calculated as one molecule in vacuum, in its lowest form found. Molecules are chosen to fill series, and some have never been made.", "series": ["The ions of M(dmae)2, in the gas", "The ions of IrX2, in the gas"], "method": {"structure": "The lowest form found of the neutral, a doublet, from starts that the learned potential OrbMol-v2 proposed. It was relaxed in ωB97X-D3(BJ), in PySCF.", "cross_section": "The binary-encounter-Bethe (BEB) model of Kim and Rudd (Phys. Rev. A 50, 3954), a formula with no fitted constant, on the binding and kinetic energies of Hartree–Fock orbitals from PySCF 2.15.1. Those are in def2-TZVP. The level with the largest share (83%) of the orbital that ωB97X-D3(BJ)'s ion lacks is moved to ωB97M-V's vertical ionisation energy, as is any that lies above that, and the others keep Hartree–Fock's energies, which are often too deep. The rates depend strongly on those levels, so they're rougher than the peak. It's the total over all the ions that a collision gives, but leaves out excitation followed by autoionisation. Orbitals of like energies are listed together. Atoms beyond Ne have that basis uncontracted, and SBKJC core potentials, after Huo and Kim (Chem. Phys. Lett. 319, 576). Ionisation from those cores is left out.", "on_G₀W₀'s_levels": "The same sum, on ωB97X-D3(BJ)'s orbitals in that basis, with their binding energies from PySCF's G₀W₀ (density-fitted, by analytic continuation), and with no level moved. Each estimates a band of the photoelectron spectrum, without spin–orbit coupling, though beyond about 20 eV a real band often breaks up into satellites. Levels that DFT puts deeper than 40 eV only keep DFT's energies, and are marked so. A level's make-up is Löwdin's, in the free atoms' orbitals. Each spin has levels of its own, which only roughly stand for the ion's multiplets.", "dipole_and_polarisability": "ωB97M-V without its VV10 term, in PySCF, with all electrons in x2c-TZVPPall and diffuse functions. The polarisability is the electronic part alone, from the dipole in small static fields."}, "checks_against_measurements": ["On 1 measured peak cross section of a transition metal's compound, BEB on Hartree–Fock's levels is off by 0.30 Å² (2.0%), but that is too few to judge. BEB on G₀W₀'s levels is off by 9.7%.", "The rates, and the cross sections away from the peak, aren't checked.", "On 23 measured first photoelectron bands of transition metals' compounds (mostly closed shells), G₀W₀ is off by a mean of 0.25 eV (2.6%) and at most 0.7 eV, which passes the limit of 5% that was set beforehand. Their deeper levels aren't checked.", "On 16 measured polarisabilities (of hydrides, halides, three metallocenes and OsO4), ωB97M-V is off by a mean of 0.31 Å³ (3.6%), which passes the limit of 6% that was set beforehand, as do its trends. It had no case like this one, so this counts as unchecked."], "doubts": ["Some of these results are doubtful; see the notes after them."], "vertical_ionisation_energy_eV": {"ωB97M-V": 6.07, "PBE0-D3(BJ)": 5.9, "r²SCAN-D4": 5.71, "B2GP-PLYP-D3(BJ)": 6.03}, "Hartree–Fock_orbitals_[binding_eV,kinetic_eV,electrons]": [[7.8, 48.7, 1], [8.5, 49.3, 1], [8.5, 69.1, 1, "moved to the ionisation energy"], [8.9, 62.1, 2], [9.5, 62.9, 2], [10.1, 52.7, 1], [10.5, 49.8, 1], [10.6, 57.4, 2], [10.8, 52.5, 1], [11.3, 45.9, 2], [12.1, 49.6, 2], [12.5, 44.7, 1], [13.0, 40.0, 2], [13.7, 37.2, 3], [13.7, 40.7, 2], [14.0, 41.3, 3], [14.2, 35.9, 2], [14.3, 31.1, 2], [14.5, 44.8, 2], [14.9, 38.3, 2], [15.2, 29.4, 3], [15.3, 32.6, 1], [15.7, 32.8, 2], [15.9, 38.3, 2], [16.2, 32.9, 2], [16.5, 32.9, 2], [17.3, 34.1, 4], [18.1, 29.7, 6], [18.6, 30.2, 2], [21.5, 39.3, 4], [23.5, 40.3, 4], [26.2, 36.8, 4], [27.0, 41.2, 4], [33.8, 57.0, 4], [34.7, 57.9, 4], [63.4, 60.4, 2], [65.3, 60.0, 3], [66.4, 60.1, 1], [112.3, 45.7, 2], [306.2, 436.0, 16], [424.7, 602.0, 4], [557.3, 794.5, 4]], "BEB_cross_section_Å²": {"8 eV": 0.248, "10 eV": 0.932, "12 eV": 2.22, "15 eV": 5.04, "20 eV": 11.9, "30 eV": 22.7, "50 eV": 32.3, "70 eV": 34.7, "100 eV": 34.3, "200 eV": 27.9, "500 eV": 16.7, "1000 eV": 10.2}, "its_peak": {"eV": 79, "Å²": 34.9}, "BEB_rate_coefficient_for_Maxwellian_electrons_m³_per_s": {"kT = 2 eV": {"value": 1.4e-15, "with_the_methods'_highest_and_lowest_ionisation_energies": [1.4e-15, 1.5e-15]}, "kT = 3 eV": {"value": 8.3e-15, "with_the_methods'_highest_and_lowest_ionisation_energies": [8.3e-15, 8.8e-15]}, "kT = 5 eV": {"value": 4.7e-14, "with_the_methods'_highest_and_lowest_ionisation_energies": [4.7e-14, 4.8e-14]}, "kT = 10 eV": {"value": 2.3e-13, "with_the_methods'_highest_and_lowest_ionisation_energies": [2.3e-13, 2.4e-13]}}, "on_G₀W₀'s_levels": {"G₀W₀_levels_[binding_eV,kinetic_eV,electrons,make-up]": [[6.2, 70.2, 1, "53% Ir 5d, 40% O 2p"], [6.3, 48.3, 1, "67% Ir 5d, 20% Ir 6s"], [6.6, 60.2, 2, "88% Ir 5d"], [6.8, 49.0, 1, "67% Ir 5d, 20% Ir 6s"], [7.0, 60.7, 2, "88% Ir 5d"], [8.6, 55.0, 1, "78% O 2p"], [9.2, 59.1, 3, "76% O 2p"], [9.3, 50.5, 1, "56% O 2p"], [10.0, 47.1, 2, "60% N 2p, 20% H 1s"], [10.3, 48.4, 1, "39% Ir 5d, 30% O 2p"], [10.5, 52.7, 2, "40% O 2p, 24% C 2p"], [11.8, 40.8, 2, "32% N 2p, 24% H 1s"], [12.6, 38.6, 6, "47% C 2p, 28% H 1s"], [12.9, 42.3, 2, "42% C 2p, 20% H 1s"], [13.2, 49.4, 2, "44% O 2p, 40% C 2p"], [13.3, 32.6, 4, "54% C 2p, 37% H 1s"], [13.7, 39.1, 2, "43% C 2p, 26% H 1s"], [14.1, 30.3, 4, "57% C 2p, 33% H 1s"], [14.4, 38.2, 2, "50% C 2p"], [14.5, 32.3, 2, "56% C 2p, 26% H 1s"], [14.9, 33.1, 4, "52% C 2p, 24% H 1s"], [15.9, 35.2, 4, "46% C 2p"], [16.6, 30.2, 8, "49% C 2p, 20% N 2p"], [19.2, 40.5, 4, "28% H 1s, 24% C 2p"], [20.9, 41.4, 4, "30% C 2s, 29% H 1s"], [23.1, 37.9, 4, "46% C 2s, 30% H 1s"], [23.5, 42.8, 4, "45% C 2s"], [28.6, 63.5, 4, "43% O 2s"], [29.3, 51.6, 3, "30% N 2s, 26% C 2s"], [29.5, 53.6, 1, "24% O 2s, 23% C 2s"], [57.4, 60.6, 4, "99% Ir 5p", "DFT's"], [58.3, 60.4, 2, "98% Ir 5p", "DFT's"], [100.9, 46.8, 2, "98% Ir 5s", "DFT's"], [280.2, 435.5, 16, "99% C 1s", "DFT's"], [393.6, 601.5, 4, "100% N 1s", "DFT's"], [521.3, 793.9, 4, "100% O 1s", "DFT's"]], "BEB_cross_section_Å²": {"8 eV": 1.09, "10 eV": 2.91, "12 eV": 5.23, "15 eV": 9.62, "20 eV": 18.4, "30 eV": 30.8, "50 eV": 40.8, "70 eV": 42.8, "100 eV": 41.6, "200 eV": 33.1, "500 eV": 19.5, "1000 eV": 11.8}, "its_peak": {"eV": 73, "Å²": 42.8}, "BEB_rate_coefficient_for_Maxwellian_electrons_m³_per_s": {"kT = 2 eV": 3.5e-15, "kT = 3 eV": 1.7e-14, "kT = 5 eV": 7.9e-14, "kT = 10 eV": 3.3e-13}, "agreement": "Its first level, at 6.18 eV, is 2% below ωB97M-V's vertical ionisation energy without its spin–orbit shift. Its peak is 23% above that on Hartree–Fock's levels, and its rate at kT = 3 eV is 105% above theirs."}, "in_ωB97M-V": {"dipole_moment_D": 0.13, "mean_polarisability_Å³": 23.8}, "atoms_in_ωB97X-D3(BJ)_Å": "Ir 0.000 0.000 0.000; O -1.837 -0.313 -0.621; C -1.956 -0.283 -2.018; C -0.921 0.664 -2.614; N 0.412 0.379 -2.015; C 1.321 1.527 -2.181; C 1.027 -0.813 -2.632; H -1.836 -1.299 -2.449; H -2.965 0.065 -2.316; H -1.180 1.695 -2.332; H -0.868 0.602 -3.718; H 0.867 2.413 -1.721; H 2.260 1.307 -1.658; H 1.514 1.720 -3.253; H 1.967 -1.031 -2.109; H 0.358 -1.675 -2.522; H 1.227 -0.634 -3.705; O 1.852 0.240 0.610; C 2.029 -0.075 1.964; C 0.748 0.205 2.742; N -0.410 -0.385 2.015; C -0.491 -1.842 2.239; C -1.675 0.238 2.445; H 2.846 0.531 2.402; H 2.327 -1.137 2.089; H 0.785 -0.177 3.780; H 0.582 1.291 2.772; H -1.307 -2.245 1.626; H 0.447 -2.318 1.929; H -0.681 -2.059 3.307; H -2.489 -0.166 1.829; H -1.865 0.036 3.515; H -1.617 1.320 2.276", "notes_on_the_results": {"doubts": ["In ωB97M-V, Ir(dmae)2⁺ at the neutral's structure is a mixture of spins (⟨S²⟩ is 0.33, against 0.00 for a pure singlet), and no energy is corrected for that."]}, "run_times": ["ωB97X-D3(BJ) relaxations of a neutral species, with its vibrations, and its single points in four functionals and with spin–orbit coupling, and its ions at that structure, its Hartree–Fock orbitals and its dipole in small fields, in PySCF (33 atoms): 5,704 s on 16 vCPUs (Intel Xeon).", "ωB97X-D3(BJ) single points of a neutral and its cation, with the neutral's Hartree–Fock orbitals and G0W0 levels, in PySCF (33 atoms): 4,138 s on 32 vCPUs (AMD EPYC)."]}